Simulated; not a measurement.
{"material": "amorphous Nb₅₃Ba₂₇Si₂₀ oxide", "nominal_atomic_percent": {"Ba": 9.02, "Nb": 17.7, "O": 66.61, "Si": 6.68}, "how_its_cells_were_made": "The learned potential PET-MAD-S 1.6 cooled 6 melts of about 102 atoms (starting temperature 3700 to 4200 K) at 81 to 92 K/ps, with its pressure corrected to DFT's, to 45% of their starting temperature, and then to 300 K in a few ps. VASP, in r²SCAN+rVV10 without spin, then relaxed each glass's atoms and volume at 0 K. Springs kept the hot anions from pairing. So fast a quench leaves more disorder than a real glass has, and the composition may really crystallise or unmix.", "cell": "Number 6 of 6. One cell's values scatter about the glass's.", "atoms_in_the_cell": {"Ba": 10, "Nb": 18, "O": 69, "Si": 7}, "structure": {"method": "A learned potential's quench, last relaxed in r²SCAN+rVV10 by our DFT code.", "cubic_cell_side_angstrom": 11.688, "positions_angstrom": {"Ba": [[10.66, 7.73, 4.15], [7.4, 0.33, 9.31], [10.77, 9.98, 8.72], [8.56, 0.75, 2.04], [4.41, 5.57, 8.03], [8.38, 6.96, 7.07], [4.19, 10.55, 7.39], [0.99, 2.98, 1.57], [6.79, 4.84, 4.46], [3.87, 10.29, 2.56]], "Nb": [[8.12, 3.61, 10.71], [3.66, 2.25, 5.14], [6.97, 8.45, 9.96], [9.98, 1.66, 6.27], [1.47, 11.4, 11.18], [1.99, 4.8, 4.93], [5.37, 1.95, 2.68], [1.29, 7.78, 6.87], [3.19, 2.17, 9.71], [2.92, 6.32, 2.17], [0.05, 6.85, 0.52], [1.32, 1.87, 7.33], [4.42, 7.78, 5.21], [6.04, 7.2, 1.3], [8.28, 10.79, 5.84], [1.05, 10.53, 5.35], [9.14, 8.87, 0.54], [4.7, 4.51, 0.33]], "O": [[6.96, 2.79, 2.59], [9.31, 5.24, 5.36], [2.87, 5.21, 0.62], [6.3, 7.2, 8.9], [2.48, 3.19, 8.2], [9.95, 6.88, 1.6], [8.36, 8.97, 8.94], [9.67, 4.58, 2.85], [5.8, 0.3, 2.12], [5.68, 8.92, 0.2], [1.64, 2.99, 5.5], [9.07, 4.7, 0.3], [7.0, 2.8, 9.1], [3.9, 7.77, 1.6], [3.2, 6.61, 4.15], [0.1, 5.06, 4.4], [5.67, 10.03, 9.72], [10.3, 9.99, 1.69], [3.6, 10.7, 11.52], [2.36, 4.55, 3.09], [7.76, 8.68, 2.01], [1.59, 7.63, 11.39], [7.46, 10.1, 4.18], [9.38, 0.21, 7.38], [0.25, 0.52, 6.13], [1.29, 8.54, 5.05], [8.39, 10.21, 11.3], [1.62, 7.53, 8.79], [4.74, 9.55, 5.02], [7.79, 7.52, 11.48], [9.03, 0.62, 4.88], [8.59, 2.75, 6.93], [10.41, 2.84, 4.74], [2.23, 1.52, 11.31], [3.73, 8.46, 10.09], [4.52, 1.11, 9.26], [11.15, 0.85, 2.09], [11.66, 10.45, 3.73], [5.79, 6.85, 5.9], [8.64, 1.95, 11.17], [5.49, 2.04, 4.72], [1.22, 10.74, 1.32], [11.21, 7.51, 6.95], [8.14, 7.54, 4.44], [7.48, 5.97, 1.98], [0.06, 5.17, 0.07], [3.17, 1.15, 6.56], [4.96, 5.54, 2.1], [6.83, 10.88, 6.96], [11.3, 2.55, 7.53], [1.7, 0.84, 8.86], [6.76, 4.65, 7.14], [9.46, 9.46, 6.16], [3.99, 3.81, 10.32], [6.47, 3.88, 11.52], [1.29, 9.83, 7.17], [5.81, 7.96, 3.26], [4.41, 2.9, 1.29], [1.84, 5.93, 6.43], [11.48, 0.0, 10.83], [3.48, 7.95, 6.83], [8.74, 4.51, 9.02], [2.59, 11.08, 4.75], [5.41, 6.29, 11.47], [1.04, 6.95, 2.18], [1.5, 9.86, 9.99], [3.31, 1.76, 3.39], [3.87, 4.15, 5.43], [10.59, 8.19, 11.18]], "Si": [[7.32, 8.58, 3.6], [7.73, 3.71, 7.96], [9.01, 5.52, 1.68], [4.58, 9.62, 10.89], [2.11, 8.35, 10.06], [11.51, 11.0, 2.19], [10.27, 4.42, 4.42]]}}, "density": {"method": "The volume that VASP's r²SCAN+rVV10 gave after the learned potential's quench.", "known_error": "It was 4% from the measured density (root mean square) in 45 oxide glasses and dense films.", "g_per_cm3": 4.52}, "thermal_conductivity": {"method": "Calculated by the harmonic theory of Allen and Feldman, in r²SCAN+rVV10 without spin, by our plane-wave PAW DFT code. That relaxed the cell's atoms again at its volume, to 0.003 eV/Å, and found its force constants by perturbation theory, at 500 eV and Γ. They were interpolated to 4×4×4 wavevectors, with the long-ranged forces of the Born charges. A mode's diffusivity sums its couplings to the others by the heat flux, and we gave that sum's delta function a Gaussian's standard deviation of 1 meV, which is four spacings of the lower half of the modes. The modes have Bose–Einstein statistics, and the structure is frozen at every temperature. Anharmonicity, the long free paths of sound waves, any electrons' heat and a film's interfaces are left out.", "known_error": "It usually reads low, and it failed its check on films. For about 55 bulk oxide glasses at room temperature, it gave a median 0.8 of the measured value, and 0.65 to 1.1 for eight in ten. About a quarter of those were measured as diffusivities, which we multiplied by our own heat capacities. For 19 oxide and nitride films the median was 0.8 too, but that range was 0.5 to 1.6, and it predicted the changes between one laboratory's films no better than assuming none. In–Zn and In–Ga–Zn oxides read 0.45 to 0.75, and no oxide of Hf or Zr could be checked. Other temperatures are nearly unchecked, and the cold values can be much lower still, as Si₃N₄'s was at 100 K.", "at_300_k_w_per_m_k": 0.549, "along_x_y_and_z_at_300_k_w_per_m_k": [0.568, 0.519, 0.56], "by_temperature_w_per_m_k": {"100 K": 0.316, "150 K": 0.407, "200 K": 0.47, "250 K": 0.516, "300 K": 0.549, "400 K": 0.593, "500 K": 0.619, "600 K": 0.635}}, "dielectric_response": {"method": "Perturbation theory in r²SCAN+rVV10 by our DFT code, on a shifted 2×2×2 mesh, with the ions' part from the harmonic modes at Γ. One soft mode can dominate that part in a cell.", "known_error": "These weren't themselves checked against measurements. In 356 oxide cells both constants were a median 2% above those of a method in VASP, whose static constant erred by about 25% against measured oxides. That one was 1.6 to 1.8 times too high for five of nine films with much La or Zr, and only 0.4 to 0.6 of the four highest measured constants, those of Nb₂O₅, SrTa₂O₆, LaLuO₃ and a bismuth borate.", "electronic_dielectric_constant": 3.59, "static_dielectric_constant": 15.1, "mean_born_charges_e": {"Ba": 2.87, "Nb": 5.16, "O": -2.13, "Si": 3.66}}, "run_times": ["r²SCAN+rVV10 relaxation, perturbation theory with a field and Allen–Feldman sums in our DFT code (104 atoms): 726 s on 16 vCPUs (AMD EPYC)."]}